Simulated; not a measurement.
{"property": "core-level binding energies and their shifts (XPS)", "surface": "dried amorphous SiO₂, with strained, exposed Si and 1.4 free OH per nm²", "species": "Hhfac (hexafluoroacetylacetone (enol)), after a reaction on the surface. It is split into C5HF6O2 (bonded to the surface's Si) and H (bonded to the surface's O). Within the adsorbate 1 O–H bond opened. Within the slab 1 Si–O bond opened.", "structure_from": "r²SCAN+rVV10 in our DFT code relaxed it, after a search with a learned potential. That search was for the whole adsorbate and met this product on the way, so other products may lie lower, and the barrier to it wasn't calculated.", "series": ["Core levels of the products of the adsorption of the β-diketones on dried amorphous SiO₂, with strained, exposed Si and 1.4 free OH per nm², changing the end groups", "Core levels of the products of the adsorption of Hhfac on amorphous SiO₂, changing how the surface is ended"], "slab": "The slab was cut from a glass that the learned potential PET-MAD-S 1.6 quenched from the melt, and that r²SCAN+rVV10 relaxed to zero stress. Its lower part is held, and the cut bonds there are capped with H or OH. That potential chose which silanols to condense, and annealed the top, and r²SCAN+rVV10 then chose among several forms. Here its cell has 60 O, 29 Si, 10 H, 5 C and 6 F in all, on 1.45 nm², which makes 0.69 of the added species per nm². This is one patch of 1.5 nm² of one glass, whose sites differ from each other and from other patches'. It has strained small rings, and hollows about 5 Å deep. Its two silanols are a vicinal pair, with no hydrogen bond. One top Si is strongly flattened, and may be unusually reactive. The clean face is metastable, as a rearranged form of a slab of 95 atoms lies about 2.4 eV lower in r²SCAN+rVV10.", "definition": "A binding energy is the energy that takes one electron out of that atom's core shell, with the other electrons relaxed and the nuclei held, as in the main line of an X-ray photoelectron spectrum (XPS). It counts from the clean face's vacuum level, with the substrate's own lines held where they are on the clean face, as spectra are aligned in practice. A measured spectrum counts from the sample's Fermi level, and so lies several eV lower, so it's the distances between the lines here, the substrate's included, that compare with one. A shift is this line less the other, so that a positive one is a higher binding energy. Its initial-state part is the change in the depth of the shell's Kohn–Sham level without a hole, and its final-state part is the rest, which is negative where the hole is better screened. Satellites, multiplets and vibrations are left out.", "method": "Plane-wave PAW DFT in VASP 6.6.1, in r²SCAN, HSE06 and PBEsol, all on that one structure, with a cutoff of 450 eV, real-space projectors, Gaussian smearing of 0.05 eV, the Γ point, and the Coulomb kernel cut off across the vacuum. The PAW files are O, Si_GW, H, C and F. Each energy is the difference of two self-consistent total energies, with and without the hole (ΔSCF). The hole is spherical and has no spin, and the rest of the core is frozen. The runs have no spin. The electron leaves the slab. Our own classical correction turns the thin slab, with a hole in every cell, into a thick solid with one hole. It treats the hole as a charge in a layered dielectric (after Komsa and Pasquarello, Phys. Rev. Lett. 110, 095505, 2013), whose permittivity is the slab's own answer to a field in r²SCAN. With a hole the bands' fillings are held, with few or no empty bands, so VASP's warnings of too few bands and of their order are expected. The energy is minimised until a step gains under 3 meV, or for at most 16 steps (twice, if those still gain over 30), in PBEsol from the ground state's orbitals, and then in each other functional from the last one's. That aims at the state which grows out of the ground state, though where the hole pulls an empty level down, electrons can drift into it. Charges are Bader's, from critic2, and count the hole's own. They're only a rough guide to a shift, since a hole makes its atom's basin swell, and the border between two atoms of one element moves easily. So a species' gain of Bader electrons overstates what the hole draws from the slab, most of all where its atom is bonded to the surface. A bond here is a distance within about 0.4 Å of the sum of two covalent radii.", "scale": "The calculation gives only differences, so each functional is made to match one measured line of each element, which no shift depends on: O 1s at 539.9 eV in H2O gas (as given by Ozaki et al., 2016); F 1s at 694.31 eV in HF gas (as given by Beach, 1985); C 1s at 290.84 eV in CH4 gas (as given by Wang and Chong, 2025); Si 2p3/2 at 107.1 eV in SiH4 gas (our estimate from the 107.3 eV that Ozaki et al., 2016 give for Si 2p, which we take for the doublet's centre).", "known_errors": "Our lab check was on OH, water and small molecules on oxides, half of them on TiO₂. r²SCAN missed 14 measured shifts between two lines of one element in one sample by 0.30 eV on average, or 11% of their mean size (HSE06 by 0.31 eV and PBEsol by 0.29 eV), and by 1.1 at most, and had the right sign in 14 of the 14 of 0.2 eV or more. It missed 4 distances between lines of unlike elements by 0.34 eV on average, or 0.16% (HSE06 by 0.26 eV and PBEsol by 0.53 eV), and by 0.5 at most. That met our own marks. It had no case like this one, with such a species on this sort of substrate, so these values' errors may be larger. On the molecules by which we chose the PAW files, r²SCAN's shifts differed on average from those of all-electron PySCF, whose whole core relaxes, by 0.03 eV for O (2%; 8 molecules; 0.05 eV in the final-state part alone), 0.03 eV for F (3%; 8 molecules; 0.01 eV in the final-state part alone), 0.05 eV for C (1%; 10 molecules; 0.03 eV in the final-state part alone) and 0.18 eV for Si (7%; 6 molecules; 0.11 eV in the final-state part alone). In tests on a few insulators and semiconductors, a line moved by 0.03 eV on average and 0.16 at most with the holes twice as far apart, at the same coverage (21 holes, in PBEsol); by 0.03 eV on average and 0.10 at most with a thicker slab (9 holes, in PBEsol); by 0.01 eV on average and 0.08 at most with a finer k-mesh (15 holes, in PBEsol); by 0.03 eV on average and 0.13 at most with a cutoff of 600 eV and exact projectors (9 holes, in r²SCAN). Between our thin slabs of one compound, the distance of the substrate's own lines from each other varies by up to about 0.4 eV (0.7 in SrTiO₃). No shift of a surface species from a free molecule was checked against measurements, and such a one also has the error of the face's vacuum level. The lines are for this coverage, and include the field of the species in the other cells. In three PBEsol tests outside metals, a quarter of the coverage moved a line by 0.14 to 0.37 eV, or 14 to 27% of the species' change to the vacuum level. A line also depends on its structure: bonds 0.02 Å shorter moved one molecule's Hf 4f by 0.22 eV.", "substrate": {"about": "Its own lines are of a hole on one atom near the clean slab's middle, which is only 5 Å under its outermost atoms, moved by their initial-state shifts to the mean of that element's atoms there.", "binding_energy_eV": {"Si 2p3/2": {"r²SCAN": 108.81, "HSE06": 108.85, "PBEsol": 108.57}, "O 1s": {"r²SCAN": 538.17, "HSE06": 538.16, "PBEsol": 538.18}}, "standard_deviation_of_those_atoms'_levels_in_r²SCAN_eV": {"Si": 0.18, "O": 0.16}, "electronic_permittivity_in_the_slab's_middle_in_r²SCAN": 2.3, "change_of_the_vacuum_level_from_the_clean_face's_in_r²SCAN_eV": -0.12}, "lines": [{"line": "O 1s", "atom": "O1", "which_is": "O in C5HF6O2, bonded to C, and to Si of the surface", "atoms_like_it_with_itself": 1, "bond_lengths_ang": {"C": [1.33], "surface Si": [1.65]}, "height_over_the_clean_face's_outermost_heavy_atom_ang": 0.0, "binding_energy_eV": {"r²SCAN": 539.43, "HSE06": 539.4, "PBEsol": 539.4}, "shifts": [{"from": "the substrate's own line", "eV": {"r²SCAN": 1.26, "HSE06": 1.24, "PBEsol": 1.23}, "initial-state_part_in_r²SCAN_eV": 1.37, "final-state_part_in_r²SCAN_eV": -0.11}, {"from": "free Hhfac's O bonded to C", "eV": {"PBEsol": 0.46}, "initial-state_part_in_r²SCAN_eV": 0.85, "final-state_part_in_r²SCAN_eV": -0.33}], "in_r²SCAN": {"bader_charge_without_and_with_the_hole_e": [-1.38, -0.79], "species'_gain_of_bader_electrons_with_the_hole": 0.13, "correction_for_the_hole's_images_already_included_eV": 2.33}}, {"line": "F 1s", "atom": "F2", "which_is": "F in C5HF6O2, bonded to C", "atoms_like_it_with_itself": 6, "bond_lengths_ang": {"C": [1.34]}, "height_over_the_clean_face's_outermost_heavy_atom_ang": 2.1, "binding_energy_eV": {"r²SCAN": 693.8, "HSE06": 693.88, "PBEsol": 693.72}, "shifts": [{"from": "free Hhfac's F bonded to C (the mean of 6 such atoms, at 694.49 eV in r²SCAN, which lie from 694.41 to 694.63)", "eV": {"r²SCAN": -0.69, "HSE06": -0.65, "PBEsol": -0.72}, "initial-state_part_in_r²SCAN_eV": -0.08, "final-state_part_in_r²SCAN_eV": -0.61}], "in_r²SCAN": {"bader_charge_without_and_with_the_hole_e": [-0.66, 0.07], "species'_gain_of_bader_electrons_with_the_hole": 0.05, "range_of_the_like_atoms'_initial-state_shifts_from_this_one_eV": [-0.07, 0.4], "correction_for_the_hole's_images_already_included_eV": 2.54}}, {"line": "C 1s", "atom": "C3", "which_is": "C in C5HF6O2, bonded to 3 F and C", "atoms_like_it_with_itself": 1, "bond_lengths_ang": {"F": [1.33, 1.34, 1.35], "C": [1.55]}, "height_over_the_clean_face's_outermost_heavy_atom_ang": 2.1, "binding_energy_eV": {"r²SCAN": 298.0, "HSE06": 298.3, "PBEsol": 297.76}, "shifts": [{"from": "free Hhfac's C bonded to 3 F and C (the mean of 2 such atoms, at 298.93 eV in r²SCAN, which lie from 298.76 to 299.11)", "eV": {"HSE06": -0.91, "PBEsol": -0.96}, "initial-state_part_in_r²SCAN_eV": -0.25, "final-state_part_in_r²SCAN_eV": -0.69}], "in_r²SCAN": {"bader_charge_without_and_with_the_hole_e": [1.84, 0.93], "species'_gain_of_bader_electrons_with_the_hole": 0.05, "correction_for_the_hole's_images_already_included_eV": 2.53}}, {"line": "C 1s", "atom": "C4", "which_is": "C in C5HF6O2, bonded to 3 F and C", "atoms_like_it_with_itself": 1, "bond_lengths_ang": {"F": [1.33, 1.35, 1.35], "C": [1.52]}, "height_over_the_clean_face's_outermost_heavy_atom_ang": 0.4, "binding_energy_eV": {"r²SCAN": 298.45, "HSE06": 298.71, "PBEsol": 298.2}, "shifts": [{"from": "free Hhfac's C bonded to 3 F and C (the mean of 2 such atoms, at 298.93 eV in r²SCAN, which lie from 298.76 to 299.11)", "eV": {"HSE06": -0.49}, "initial-state_part_in_r²SCAN_eV": 0.26, "final-state_part_in_r²SCAN_eV": -0.74}], "in_r²SCAN": {"bader_charge_without_and_with_the_hole_e": [1.86, 0.87], "species'_gain_of_bader_electrons_with_the_hole": 0.07, "correction_for_the_hole's_images_already_included_eV": 2.38}}, {"line": "O 1s", "atom": "O5", "which_is": "O in C5HF6O2, bonded to C", "atoms_like_it_with_itself": 1, "bond_lengths_ang": {"C": [1.21]}, "height_over_the_clean_face's_outermost_heavy_atom_ang": 0.6, "binding_energy_eV": {"r²SCAN": 537.86, "HSE06": 537.92, "PBEsol": 537.84}, "shifts": [{"from": "the substrate's own line", "eV": {"r²SCAN": -0.31, "HSE06": -0.24, "PBEsol": -0.34}, "initial-state_part_in_r²SCAN_eV": 0.19, "final-state_part_in_r²SCAN_eV": -0.5}, {"from": "free Hhfac's O bonded to C", "eV": {"r²SCAN": -1.05, "HSE06": -0.99, "PBEsol": -1.1}, "initial-state_part_in_r²SCAN_eV": -0.33, "final-state_part_in_r²SCAN_eV": -0.72}], "in_r²SCAN": {"bader_charge_without_and_with_the_hole_e": [-1.1, -0.66], "species'_gain_of_bader_electrons_with_the_hole": 0.07, "correction_for_the_hole's_images_already_included_eV": 2.4}}, {"line": "C 1s", "atom": "C6", "which_is": "C in C5HF6O2, bonded to O and 2 C", "atoms_like_it_with_itself": 2, "bond_lengths_ang": {"O": [1.21], "C": [1.46, 1.55]}, "height_over_the_clean_face's_outermost_heavy_atom_ang": 1.1, "binding_energy_eV": {"r²SCAN": 293.79, "HSE06": 294.08, "PBEsol": 293.65}, "shifts": [{"from": "free Hhfac's C bonded to O and 2 C (the mean of 2 such atoms, at 294.40 eV in r²SCAN, which lie from 294.33 to 294.47)", "eV": {"r²SCAN": -0.61, "PBEsol": -0.66}, "initial-state_part_in_r²SCAN_eV": -0.11, "final-state_part_in_r²SCAN_eV": -0.5}], "in_r²SCAN": {"bader_charge_without_and_with_the_hole_e": [1.1, -0.03], "species'_gain_of_bader_electrons_with_the_hole": 0.09, "range_of_the_like_atoms'_initial-state_shifts_from_this_one_eV": [0.0, 0.28], "correction_for_the_hole's_images_already_included_eV": 2.42}}, {"line": "C 1s", "atom": "C7", "which_is": "C in C5HF6O2, bonded to H and 2 C", "atoms_like_it_with_itself": 1, "bond_lengths_ang": {"H": [1.08], "C": [1.35, 1.46]}, "height_over_the_clean_face's_outermost_heavy_atom_ang": 1.0, "binding_energy_eV": {"r²SCAN": 291.22, "HSE06": 291.3, "PBEsol": 291.2}, "shifts": [{"from": "free Hhfac's C bonded to H and 2 C", "eV": {"r²SCAN": -0.57, "HSE06": -0.53, "PBEsol": -0.61}, "initial-state_part_in_r²SCAN_eV": 0.23, "final-state_part_in_r²SCAN_eV": -0.8}], "in_r²SCAN": {"bader_charge_without_and_with_the_hole_e": [0.15, -1.21], "species'_gain_of_bader_electrons_with_the_hole": 0.08, "correction_for_the_hole's_images_already_included_eV": 2.4}}, {"line": "Si 2p3/2", "atom": "Si8", "which_is": "surface Si bonded to 3 O, and to O of the species", "atoms_like_it_with_itself": 1, "bond_lengths_ang": {"O": [1.6, 1.62, 1.62], "species O": [1.65]}, "height_over_the_clean_face's_outermost_heavy_atom_ang": -1.5, "binding_energy_eV": {"r²SCAN": 109.24, "HSE06": 109.29, "PBEsol": 108.99}, "shifts": [{"from": "the substrate's own line", "eV": {"r²SCAN": 0.43, "HSE06": 0.44, "PBEsol": 0.41}, "initial-state_part_in_r²SCAN_eV": 0.44, "final-state_part_in_r²SCAN_eV": -0.01}], "in_r²SCAN": {"bader_charge_without_and_with_the_hole_e": [3.24, 3.5], "correction_for_the_hole's_images_already_included_eV": 2.21}}, {"line": "O 1s", "atom": "O9", "which_is": "surface O bonded to H and Si", "atoms_like_it_with_itself": 1, "bond_lengths_ang": {"H": [0.96], "Si": [1.61]}, "height_over_the_clean_face's_outermost_heavy_atom_ang": -0.8, "binding_energy_eV": {"r²SCAN": 538.28, "HSE06": 538.26, "PBEsol": 538.25}, "shifts": [{"from": "the substrate's own line", "eV": {"r²SCAN": 0.11, "HSE06": 0.1, "PBEsol": 0.08}, "initial-state_part_in_r²SCAN_eV": -0.42, "final-state_part_in_r²SCAN_eV": 0.53}], "in_r²SCAN": {"bader_charge_without_and_with_the_hole_e": [-1.49, -0.9], "correction_for_the_hole's_images_already_included_eV": 2.22}}], "agreement_of_the_functionals": {"shifts_whose_sign_they_agree_on": 10, "shifts_whose_sign_they_disagree_on": 0, "other_shifts_within_0.1_eV_of_zero_in_one_or_more": 1, "their_mean_span": "0.07 eV, or 11% of the shifts' mean size"}, "clean_face's_top_atoms'_binding_energies_in_r²SCAN_eV": ["O bonded to H and Si, 0.3 Å deep: 538.64", "Si bonded to 4 O, 1.1 Å deep: 109.34", "O bonded to 2 Si, 1.6 Å deep: 537.91"], "structure": {"about": "In Å, with z along the outward normal. The atoms with lines are numbered, and the rest of the species and the slab's nearest atoms follow.", "cell_ang": [[12.048, 0.0, 0.0], [-0.184, 12.041, 0.0], [0.0, 0.0, 24.0]], "atoms": ["O1 0.00 0.00 0.00", "F2 1.34 -4.38 2.17", "C3 0.08 -3.93 2.12", "C4 2.29 0.24 0.44", "O5 -1.18 -2.51 0.69", "C6 -0.09 -2.72 1.16", "C7 1.09 -1.88 1.00", "Si8 -0.83 -0.15 -1.42", "O9 -3.71 -2.01 -0.78", "C 1.06 -0.64 0.47", "F -0.73 -4.93 1.78", "F -0.26 -3.53 3.36", "F 2.51 0.68 -0.81", "F 2.10 1.33 1.21", "F 3.39 -0.38 0.87", "H 2.04 -2.23 1.39", "H -3.60 -2.95 -0.92", "O -2.29 0.42 -1.11", "Si -4.98 -1.22 -1.38", "O -0.20 0.92 -2.45", "O -0.56 -1.65 -1.98", "H 1.11 -8.79 -0.01", "O -4.80 0.34 -0.84", "O -6.37 -1.93 -0.90", "O -4.99 -1.34 -3.05", "O 2.98 0.89 -3.65", "O 1.11 -5.37 -0.59", "Si -0.49 1.39 -3.97", "Si 0.48 -2.38 -3.02", "O 3.48 -3.61 -0.98", "O 3.83 -1.49 -2.59", "O -2.86 -2.79 -3.71", "Si -3.59 1.39 -1.26", "O -2.90 -0.16 -3.90", "O 1.37 -7.87 -0.08", "Si 2.97 -0.74 -3.73", "O 1.45 -1.22 -3.56", "Si -3.76 -1.51 -4.11", "O -1.08 -7.19 -0.80", "O -0.60 0.09 -4.94"]}, "run_times": ["the ground state of a slab in VASP, in PBEsol and then r²SCAN and then HSE06, with its answer to a field (110 atoms): 982 s on 16 vCPUs (Intel Xeon).", "a core hole of a slab in VASP, in PBEsol and then r²SCAN and then HSE06, 9 runs (110 atoms): 459 to 1,155 s each on 16 vCPUs (AMD EPYC, Intel Xeon)."]}